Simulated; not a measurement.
{"formula": "Ca3SeS2", "space_group": "Immm", "property": "orbital make-up of the electronic states", "method": {"name": "r²SCAN, with Löwdin's projections of the states", "program": "our DFT code", "known_error": "In our tests on 61 crystals, our DFT code and VASP agreed within 0.05 eV on a centre and 1 point on a share nine times in ten, but another choice of orbitals often changes a share by 10 to 60% of itself, and typically moves a centre by 0.1 eV, or by 0.3 for an early metal's d and 0.7 for a metal's p."}, "notes": ["Our DFT code projects the states on free atoms' orbitals, made orthogonal by Löwdin's method, and our own script averages over energy, so counts and shares are approximate.", "A shell's centre is the mean energy of the middle 80% of its filled states, over all its element's atoms, and its marks are the means around their 10% and 90% points. Its count includes its share of the bonds, so a formally empty shell has one too.", "Energies are from the valence-band top, and states are counted down to −17 eV. A shell may have gaps between its marks, so its centre is a mean and needn't be a level. Weight in a distant band can pull a mark far out, and the centre too.", "The shares of the highest filled and the lowest empty state are means over any states that are degenerate with them. Those within 0.3 eV can differ, since a flatter band nearby can outweigh that state.", "The rest of the states lies in shells that aren't named, such as most elements' outer s, or in no orbital, as between the atoms. Most metals' empty p shells aren't projected on, so their neighbours' counts and shares take in part of that weight.", "The empty d shell of Ca is projected on for the shares, and not for the counts.", "The d shell of Ca is wide enough to take in part of the neighbours' states, so its weight in the filled states can be too high.", "These states are calculated without spin–orbit coupling, which would split Se 4p.", "The remaining notes are on the crystal's structure and ground state.", "The gap in r²SCAN is typically 20 to 30% too narrow, by our tests."], "structure": {"cell": {"a": 4.08, "b": 5.783, "c": 12.256}, "sites": [["Ca", "2a", 0, 0, 0], ["Ca", "4i", 0, 0, 0.3273], ["Se", "2d", 0.5, 0, 0.5], ["S", "4j", 0.5, 0, 0.1661]], "relaxed_in": "r²SCAN", "starting_structure": "a calculated one from the Alexandria database"}, "values": {"filled_shells": {"Se 4p": {"electrons_per_atom": 5.4, "centre_eV": -1.37, "lower_mark_eV": -2.6, "upper_mark_eV": -0.6}, "S 3p": {"electrons_per_atom": 5.4, "centre_eV": -1.61, "lower_mark_eV": -2.6, "upper_mark_eV": -0.9}}, "shares_within_0.3_eV_of_the_valence_band_top_percent": {"S 3p": 50, "Se 4p": 45, "Ca 3d": 4, "the rest": 1}, "shares_within_0.3_eV_of_the_conduction_band_bottom_percent": {"Ca 3d": 92, "S 3p": 1, "Se 4p": 1, "the rest": 6}, "shares_of_the_highest_filled_state_percent": {"Se 4p": 55, "S 3p": 44, "Ca 3d": 1, "the rest": 1}, "shares_of_the_lowest_empty_state_percent": {"Ca 3d": 94, "the rest": 6}}, "ground_state": {"method": "r²SCAN", "program": "our DFT code", "energy_above_hull_meV_per_atom": 9, "magnetic_order": "none"}, "run_times": {"this_property": ["Our DFT code, r²SCAN single point with density of states, 2 runs (6 atoms, 7×7×7 k-mesh, 14×14×14 k-mesh for the density of states): 12 to 13 s each on 16 vCPUs (AMD EPYC).", "Of these, the runs added for the analysis of the shells (methods run: r²SCAN) used 3.2 vCPU-minutes.", "Of these, the runs added for the analysis of the band edges (methods run: r²SCAN) used 3.5 vCPU-minutes.", "A calculation may also rest on runs that weren't added for it."]}}